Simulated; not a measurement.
{"fragment": "Co(CH3NC(CH3)NCH2)(Me-amd)", "formula": "CoC8H17N4", "abbreviations": {"Me-amd": "N,N'-dimethylacetamidinate, C4H9N2"}, "face": "Co(0001)", "about": "Part of a network of reactions for the thermal atomic layer deposition of Co on itself. The slab was cut from the crystal at rev-vdW-DF2's lattice (a = 2.478, c = 4.003 Å), and is 6.0 Å thick, with its lowest 50% of atoms held. It's a magnet in rev-vdW-DF2, with up to 1.7 μB on an atom, and the learned potentials that proposed its structures take no spin. In rev-vdW-DF2's tests of this slab with Cl, CO and an adatom, a finer k-mesh than the energies' moved an energy of adsorption by up to 0.02 eV (1.2%), a wider cell (where the site was the same) by 0.01 eV (0.7%), and more held layers by 0.02 eV (0.9%), where the percentages are of those energies' mean size. r²SCAN+rVV10 makes the clean slab a stronger magnet than rev-vdW-DF2 does (1.80 μB an atom against 1.67), and can stand apart on it: counted from CH₄ and H₂, it puts a C atom 0.67 eV higher, against at most 0.13 on the pure metals without spin.", "method": "Plane-wave PAW DFT. rev-vdW-DF2 made the structures and vibrations, from starts that learned potentials proposed, and r²SCAN+rVV10, optB88-vdW and RPBE are single points on those structures. optB88-vdW is close kin to rev-vdW-DF2, so their agreement shows little, and RPBE has no dispersion, so it binds large fragments too weakly. A star marks what is adsorbed. Each fragment is alone in its cell on a clean face, where a film that grows is crowded and rough. Energies are electronic, with no zero-point energy unless they say so. The slab is Co100, with its lowest 50 atoms held, in a cell of 1.33 nm² by 25 Å, with a dipole correction. Its k-mesh is 2×2 shifted for structures and 2×2 shifted for energies, which are extrapolated from a Gaussian smearing of 0.2 eV. Each energy had a search for lower electronic states. rev-vdW-DF2's also tested for a magnet, and the other methods have spin only where it found one. Free molecules and solids were relaxed in rev-vdW-DF2 too, in cells and meshes of their own, and each method has one cutoff for them and the slab. Atoms count as bonded within 1.22 times the sum of their covalent radii plus 0.1 Å, and hollows of different stacking aren't told apart. Wavenumbers are with the slab held still, so by the reduced mass the stretch of a bond to one of its atoms is too low, by up to about half where that atom is much the lighter.", "search": "The learned potential PET-MAD relaxed 112 starts, which were made by docking it at random sites. It then tried 96 changes to the lowest. Another learned potential relaxed 144 more starts. DFT relaxed 3 of the proposed structures.", "known_errors": ["Against 9 binding energies of H, O and small molecules on Ru, Rh and Ir, derived from measurements, the mean absolute error was 0.33 eV (29% of the mean size) in rev-vdW-DF2, 0.49 (43%) in r²SCAN+rVV10, 0.33 (29%) in optB88-vdW and 0.29 (25%) in RPBE. In rev-vdW-DF2, all of them were too strong. RPBE's error is mostly that of NH₃ and two alkanes, which it binds too weakly or not at all. In rev-vdW-DF2, 7 differences between them of over 0.2 eV (0.61 on average) were 25% off, and 100% had the right sign. So rev-vdW-DF2 missed our pass mark (0.2 eV and 25%, with differences under 50% off and 85% right in sign). Trends between faces are barely tested. No measured case had a halogen, a precursor or a large ligand, or was on Mo or a compound.", "In all 26 whole reactions that were checked against tabulated enthalpies (of metal halides, carbonyls and RuO₄), all four methods put the way from the gaseous precursor to the film too far uphill, by a mean 1.6 to 1.9 eV a molecule (47% to 57% of the mean size). Their spread doesn't show this error, and how it's shared among the steps is unknown.", "A random 75 early fragments were searched again, about three times as hard and from another seed. In rev-vdW-DF2 that found a state over 0.1 eV lower (3% of a mean formation energy) in 6 of them, by at most 0.8 eV. The larger ones among them had had about 50 to 65 starts on PET-MAD, where later ones have 112."], "first_starts_that_became_something_else_on_PET-MAD": {"Co(CH3NC(CH2)NCH3)(CH3NC(CH3)NCH2)* + H*": 2, "Co(CH3NC(CH3)NC)(Me-amd)* + 2 H*": 1}, "formation_energy_eV": {"reaction": "Co(solid) + 8 CH4(g) + 4 NH3(g) → Co(CH3NC(CH3)NCH2)(Me-amd)* + 13.5 H2(g)", "rev-vdW-DF2": 7.67, "r²SCAN+rVV10": 9.06, "optB88-vdW": 7.51, "RPBE": 13.08, "range": "5.57 eV, 60% of their mean size (1.55 eV without RPBE)", "signs": "agree"}, "in_rev-vdW-DF2": {"bonded": "Co to 2 Co; C to 1 Co (×3); N to 1 Co (×4)", "bonds_to_the_slab_Å": {"Co1–Co(s)": [2.37, 2.41], "C2–Co(s)": [2.02], "N5–Co(s)": [2.03], "C6–Co(s)": [2.06], "N11–Co(s)": [1.98], "N20–Co(s)": [1.95], "C21–Co(s)": [2.08], "N26–Co(s)": [1.99]}, "own_bonds_Å": {"Co1–N5": 1.9, "C2–N5": 1.41, "N5–C6": 1.44, "C6–C7": 1.51, "Co1–N11": 1.97, "C6–N11": 1.45, "N11–C12": 1.46, "Co1–N20": 1.96, "C16–N20": 1.47, "N20–C21": 1.46, "C21–C22": 1.51, "Co1–N26": 1.89, "C21–N26": 1.45, "N26–C27": 1.46}, "bader_charge_e": -0.89, "bader_charges_e": {"Co1": 0.77, "C2": 0.18, "N5": -1.05, "C6": 0.49, "C7": 0.02, "N11": -1.0, "C12": 0.33, "C16": 0.32, "N20": -1.0, "C21": 0.48, "C22": 0.02, "N26": -1.0, "C27": 0.32}, "work_function_eV": {"clean": 5.22, "with_it": 3.73}, "d_band_centre_of_the_bonded_atoms_when_clean_eV": -1.39, "moment_of_the_cell_μB": {"clean": 165.6, "with_it": 163.27}, "largest_move_of_a_slab_atom_Å": 0.17, "wavenumbers_cm-1": "69 83 98 118 151 160 164 177 184 215 220 230 246 247 258 268 277 294 307 319 322 328 340 354 371 404 423 448 510 519 523 540 552 569 596 715 722 832 842 918 990 995 1011 1033 1067 1073 1076 1081 1082 1115 1120 1128 1151 1167 1184 1215 1236 1339 1340 1379 1383 1386 1394 1402 1407 1408 1417 1422 1425 1428 1431 1439 1444 2853 2879 2883 2891 2893 2916 2924 2944 2948 2993 3002 3003 3007 3019 3031 3033 3035", "poses_and_their_eV_above_it_on_the_structures_mesh": [["Co to 2 Co; C to 1 Co (×3); N to 1 Co (×4)", 0.0], ["Co to 3 Co; C to 2 Co; N to 2 Co; N to 1 Co (×3)", 0.08]], "structure_Å": "Co1 0.00 0.00 1.97; C2 1.15 2.88 1.93; H3 0.15 3.24 2.21; H4 1.93 3.34 2.57; N5 1.19 1.47 1.84; C6 2.40 0.72 2.00; C7 3.38 1.16 3.06; H8 4.26 0.50 3.07; H9 3.74 2.18 2.86; H10 2.91 1.14 4.06; N11 1.86 -0.63 2.05; C12 2.42 -1.56 3.03; H13 2.25 -1.20 4.06; H14 1.95 -2.54 2.90; H15 3.51 -1.69 2.87; C16 -2.36 1.60 3.00; H17 -2.17 1.26 4.03; H18 -3.44 1.77 2.86; H19 -1.85 2.56 2.84; N20 -1.85 0.63 2.02; C21 -2.39 -0.72 2.04; C22 -3.41 -1.08 3.09; H23 -3.76 -2.11 2.96; H24 -3.00 -0.96 4.11; H25 -4.29 -0.43 3.00; N26 -1.16 -1.49 1.97; C27 -1.06 -2.71 2.76; H28 -1.85 -3.44 2.48; H29 -0.09 -3.19 2.57; H30 -1.15 -2.49 3.84; Co(s) -0.67 -1.29 0.05; Co(s) 0.60 1.07 -0.06; Co(s) 1.82 3.23 0.05; Co(s) 3.11 0.97 0.09; Co(s) 1.86 -1.15 0.14; Co(s) -1.88 1.04 0.11; Co(s) -3.13 -1.11 0.14"}, "doubts": ["Some of these results are doubtful; see the notes after them."], "notes_on_the_results": {"doubts": ["It changes the cell's moment by -2.3 μB in rev-vdW-DF2, but by +1.3 in r²SCAN+rVV10, so their magnetic states may differ."]}, "run_times": ["a search for a fragment's poses with the learned potential PET-MAD (130 atoms): 1,274 s on 16 vCPUs (Intel Xeon).", "relaxations with a learned potential, and not DFT (130 atoms): 35 s on one shared H100.", "rev-vdW-DF2 relaxation of a slab, 4 runs (100 to 130 atoms): 225 to 1,689 s each on 16 vCPUs (AMD EPYC).", "rev-vdW-DF2 single point on a slab, with a search for lower electronic states, 4 runs (100 to 130 atoms): 552 to 1,028 s each on 16 vCPUs (Intel Xeon).", "r²SCAN+rVV10 single point on a slab, with a search for lower electronic states, 2 runs (100 to 130 atoms): 836 to 919 s each on 16 vCPUs (AMD EPYC, Intel Xeon).", "optB88-vdW single point on a slab, with a search for lower electronic states, 2 runs (100 to 130 atoms): 289 to 1,357 s each on 16 vCPUs (AMD EPYC, Intel Xeon).", "RPBE single point on a slab, with a search for lower electronic states, 2 runs (100 to 130 atoms): 297 to 1,253 s each on 16 vCPUs (AMD EPYC, Intel Xeon).", "rev-vdW-DF2 force constants of an adsorbate by finite differences in the DFT code, 5 runs (130 atoms): 2,123 to 3,776 s each on 16 vCPUs (AMD EPYC, Intel Xeon)."]}